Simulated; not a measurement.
{"material": "Pm-3m FeNi₃(110) on P2₁3 CoSi(110)", "family": "joints between two conductors", "design": {"substrate": "CoSi", "film": "FeNi3", "fit": 1}, "method": "Our DFT code. r²SCAN+rVV10 with PAW at 480 eV and a dipole correction, on two stoichiometric slabs that meet at one interface, in vacuum. Each slab is about 12 Å thick. The learned potential PET-MAD, with D3, thins the strained film, relaxes each slab's far face, and searches the placings of a few stored endings. It moves a magnetic metal, and some other magnets, only as a whole, and those thin as a usual metal does. For up to three pairs of endings, DFT then relaxes up to 6 Å on each side of the interface, with the rest of the film rigid, and the same atoms of each slab alone. The values are those of the pair with the highest work of separation less the cost of its two cuts, which is the potential's less what the bare slabs gain in DFT. The crystals were relaxed once beforehand in VASP's r²SCAN+rVV10, and PET-MAD ranked their faces.", "check_against_measurements": {"summary": "The works were compared with published values for 30 pairs. The 6 pairs of solid elements, whose values rest on estimated surface energies, were 0.27 J/m² off (root mean square), but the 24 of a metal on a carbide, nitride or boride, mostly measured as liquid drops and then raised by 28% (the median by which the solid metals' calculated surface energies exceed their liquids' measured surface tensions), were 1.3 J/m² too high on average, and their differences hardly beat predicting none (1.15 against 1.26 J/m²). The work functions of 41 faces, nearly all of elements, were 0.31 eV off, and 0.11 eV too low on average. Works between other compounds, and the distance, are unchecked. About a fifth of the library was added after this comparison: most of its magnets, ordered alloys and semimetals, every crystal of over 24 atoms, and those with Pr, Nd or a noble gas.", "properties": {"work of separation": {"bar": "missed, with an error in a change of 1.18 J/m², against a bar of 0.45 and 1.44 for predicting no change", "least_change_taken_as_resolved": "1.45 J/m²"}, "contact potential": {"bar": "missed, with an error in a change of 0.41 eV, against a bar of 0.30 and 0.82 for predicting no change", "least_change_taken_as_resolved": "0.45 eV"}}}, "no_result": "The electrons did not reach self-consistency.", "run_times": ["structure search with the learned potential PET-MAD and D3 (124 atoms): 223 s on 16 vCPUs (AMD EPYC).", "a step, with no result: 17,396 s on 16 vCPUs (AMD EPYC).", "r²SCAN+rVV10 relaxation of a slab in our DFT code, 4 runs (60 to 124 atoms): 91 to 356 s each on 16 vCPUs (AMD EPYC).", "r²SCAN+rVV10 single point of a slab in our DFT code, 3 runs (60 to 64 atoms): 79 to 198 s each on 16 vCPUs (AMD EPYC).", "r²SCAN+rVV10 relaxation of a slab in our DFT code (124 atoms): 7,577 s on 16 vCPUs (AMD EPYC).", "r²SCAN+rVV10 single point of a slab in our DFT code (124 atoms): 1,231 s on 60 vCPUs (Intel Xeon)."]}